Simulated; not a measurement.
{"formula": "Y2Ni4ZnGa3", "space_group": "P-4m2", "property": "magnetic ground state among collinear orders", "method": {"name": "r²SCAN", "program": "dft", "known_error": "On metals of V to Ni other than oxides and halides in our tests, it told rightly whether a magnet has a net moment or is an antiferromagnet in 82 of 96, made strong magnets' net moments 14% too large on average, and gave moments to 13 of 22 that have no magnetic order. Its competing phases and elements may have used any of our builds. Put on one zero, their energies agreed within 0.13 meV per atom in nine of ten, but about one magnetic run in fifty ended in another state."}, "notes": ["The moments are spins alone, and a site's is that within a sphere whose radius is about 0.4 of its atom's shortest bond.", "A label such as Ni1 counts that element's sites, in the structure's order.", "Plain r²SCAN's moments in the antiferromagnetic metals that we tested were about right where the measured ones are large, but 1 to 2 μB too high where those are about 2 μB or less. Plain r²SCAN also gives moments, small or large, to many metals that have no magnetic order."], "caution": "Some of these results are doubtful; see the notes after them.", "values": {"magnetic_order": "antiferromagnetic", "kind_of_order_is_decided_in_this_method": false, "net_moment_μB_per_formula_unit": 0.0, "site_moments_μB": {"Ni1": [0.28, -0.28], "Ni2": [0.28, -0.28]}, "list_of_orders": [{"order": "parallel spins", "energy_meV_per_magnetic_atom": 0}, {"order": "the ground state's order (spins opposed in all of the Ni1–Ni1 pairs at 10.05 Å)", "energy_meV_per_magnetic_atom": 1.0}, {"order": "no moments", "energy_meV_per_magnetic_atom": 7.3}]}, "structure": {"cell": {"a": 3.97, "c": 10.113}, "sites": [["Y", "2g", 0, 0.5, 0.2496], ["Ni", "1a", 0, 0, 0], ["Ni", "1b", 0.5, 0.5, 0], ["Ni", "2g", 0, 0.5, 0.6381], ["Zn", "1c", 0.5, 0.5, 0.5], ["Ga", "1d", 0, 0, 0.5], ["Ga", "2g", 0, 0.5, 0.872]], "relaxed_in": "r²SCAN", "starting_structure": "a calculated one from the Alexandria database"}, "ground_state": {"method": "r²SCAN", "program": "dft", "energy_above_hull_meV_per_atom": 30}, "notes_on_the_results": {"notes": ["By their coarse meshes of k-points, the list's energies can be several meV off.", "The magnetic order is undecided, since the lowest states are too close to rank with confidence. One of them has a net moment of 0.5 μB per formula unit, and the values are for another. Spins are parallel out to 8.88 Å, and opposed in all of the Ni1–Ni1 pairs at 10.11 Å and in all of the Ni2–Ni2 pairs at 10.11 Å. The spins form alternating (001) layers, 10.1 Å apart. DFT often gives a metal weak moments that the real one lacks, so this one's may not be real.", "This is the lowest state found from ten collinear starts. The list's distances and energies, per magnetic atom, are from rougher runs with fewer k-points, on the structure relaxed from parallel spins. With the two compared states relaxed and with the full k-points, this state lies 0.4 meV per magnetic atom below parallel spins. The atoms that count as magnetic here are half of the Ni."]}}